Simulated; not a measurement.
{"fragment": "Al(acac)Cl2", "formula": "AlC5H7O2Cl2", "abbreviations": {"acac": "acetylacetonate, C5H7O2"}, "face": "Al₃Sc(111)", "about": "Part of a network of reactions for the thermal atomic layer deposition of Al3Sc on itself. The slab was cut from the crystal at rev-vdW-DF2's lattice (a = 4.094 Å), and is 7.3 Å thick, with its lowest 50% of atoms held and Al and Sc outermost. In rev-vdW-DF2 it had the lowest surface energy of 9 endings of 5 low-index faces that aren't polar, each in its smallest cell, at chemical potentials midway between those of the film's equilibria with its two neighbouring solids. In rev-vdW-DF2's tests of this slab with Cl, CO and an adatom, a finer k-mesh than the energies' moved an energy of adsorption by up to 0.03 eV (2.3%), a wider cell (where the site was the same) by 0.04 eV (2.8%), and more held layers by 0.11 eV (7.6%), where the percentages are of those energies' mean size.", "method": "Plane-wave PAW DFT. rev-vdW-DF2 made the structures and vibrations, from starts that learned potentials proposed, and r²SCAN+rVV10, optB88-vdW and RPBE are single points on those structures. optB88-vdW is close kin to rev-vdW-DF2, so their agreement shows little, and RPBE has no dispersion, so it binds large fragments too weakly. A star marks what is adsorbed. Each fragment is alone in its cell on a clean face, where a film that grows is crowded and rough. Energies are electronic, with no zero-point energy unless they say so. The slab is Al84Sc28, with its lowest 56 atoms held, in a cell of 2.03 nm² by 25 Å, with a dipole correction. Its k-mesh is 2×2 shifted for structures and 2×2 shifted for energies, which are extrapolated from a Gaussian smearing of 0.2 eV. Each energy had a search for lower electronic states. rev-vdW-DF2's also tested for a magnet, and the other methods have spin only where it found one. Free molecules and solids were relaxed in rev-vdW-DF2 too, in cells and meshes of their own, and each method has one cutoff for them and the slab. Atoms count as bonded within 1.22 times the sum of their covalent radii plus 0.1 Å, and hollows of different stacking aren't told apart. Wavenumbers are with the slab held still, so by the reduced mass the stretch of a bond to one of its atoms is too low, by up to about half where that atom is much the lighter.", "search": "The learned potential PET-MAD relaxed 112 starts, which were made by docking it at random sites. It then tried 96 changes to the lowest. Another learned potential relaxed 144 more starts. DFT relaxed 4 of the proposed structures.", "known_errors": ["Against 9 binding energies of H, O and small molecules on Ru, Rh and Ir, derived from measurements, the mean absolute error was 0.33 eV (29% of the mean size) in rev-vdW-DF2, 0.49 (43%) in r²SCAN+rVV10, 0.33 (29%) in optB88-vdW and 0.29 (25%) in RPBE. In rev-vdW-DF2, all of them were too strong. RPBE's error is mostly that of NH₃ and two alkanes, which it binds too weakly or not at all. In rev-vdW-DF2, 7 differences between them of over 0.2 eV (0.61 on average) were 25% off, and 100% had the right sign. So rev-vdW-DF2 missed our pass mark (0.2 eV and 25%, with differences under 50% off and 85% right in sign). Trends between faces are barely tested. No measured case had a halogen, a precursor or a large ligand, or was on Mo or a compound.", "In all 26 whole reactions that were checked against tabulated enthalpies (of metal halides, carbonyls and RuO₄), all four methods put the way from the gaseous precursor to the film too far uphill, by a mean 1.6 to 1.9 eV a molecule (47% to 57% of the mean size). Their spread doesn't show this error, and how it's shared among the steps is unknown.", "A random 75 early fragments were searched again, about three times as hard and from another seed. In rev-vdW-DF2 that found a state over 0.1 eV lower (3% of a mean formation energy) in 6 of them, by at most 0.8 eV. The larger ones among them had had about 50 to 65 starts on PET-MAD, where later ones have 112."], "first_starts_that_became_something_else_on_PET-MAD": {"Al(acac)Cl* + Cl*": 48, "Al(acac)* + 2 Cl*": 2}, "adsorption_energy_eV": {"reaction": "Al(acac)Cl2(g) → Al(acac)Cl2*", "rev-vdW-DF2": -1.88, "r²SCAN+rVV10": -1.92, "optB88-vdW": -2.04, "RPBE": 0.1, "range": "2.14 eV, 144% of their mean size (0.16 eV without RPBE)", "signs": "differ, but only by RPBE's"}, "formation_energy_eV": {"reaction": "Al(solid) + 5 CH4(g) + 2 H2O(g) + 2 HCl(g) → Al(acac)Cl2* + 9.5 H2(g)", "rev-vdW-DF2": -0.79, "r²SCAN+rVV10": -0.35, "optB88-vdW": -1.37, "RPBE": 2.34, "range": "3.71 eV, 306% of their mean size (1.02 eV without RPBE)", "signs": "differ, but only by RPBE's"}, "desorption": {"about": "Whole, by detailed balance with an ideal gas, assuming that every collision sticks with no barrier, on 15 sites a nm². It may react sooner. The adsorbate's atoms vibrate harmonically on a rigid slab, with imaginary modes and those under 50 cm⁻¹ raised to that, which understates the entropy of what is loosely bound.", "°C": [200, 300, 400], "rev-vdW-DF2_zero_point_change_on_adsorbing_eV": -0.05, "free_energy_of_adsorption_at_10_Pa_eV": {"rev-vdW-DF2": [-0.42, -0.11, 0.19], "r²SCAN+rVV10": [-0.45, -0.14, 0.16], "optB88-vdW": [-0.57, -0.27, 0.04]}, "log10_rate_constant_per_s": {"rev-vdW-DF2": [-0.7, 2.8, 5.1], "r²SCAN+rVV10": [-1.0, 2.5, 4.9], "optB88-vdW": [-2.3, 1.4, 4.0], "range": [1.6, 1.4, 1.1]}, "unbound_at_this_structure_or_too_weakly_bound_for_a_rate_in": ["RPBE"]}, "in_rev-vdW-DF2": {"bonded": "Al to 2 Al and 1 Sc; O to 2 Al and 1 Sc; O to 1 Al and 1 Sc; Cl to 1 Sc", "bonds_to_the_slab_Å": {"Al1–Al(s)": [2.67, 3.09], "Al1–Sc(s)": [3.15], "O7–Al(s)": [1.97, 1.98], "O7–Sc(s)": [2.2], "O15–Al(s)": [1.87], "O15–Sc(s)": [2.15], "Cl17–Sc(s)": [2.63]}, "own_bonds_Å": {"Al1–C6": 2.08, "C2–C6": 1.53, "C6–O7": 1.51, "C6–C8": 1.48, "C8–C10": 1.35, "C10–C11": 1.49, "C10–O15": 1.39, "Al1–Cl16": 2.15, "Al1–Cl17": 2.26}, "bader_charge_e": -2.42, "bader_charges_e": {"Al1": 1.72, "C2": 0.01, "C6": -0.18, "O7": -1.45, "C8": -0.04, "C10": 0.44, "C11": 0.04, "O15": -1.39, "Cl16": -0.82, "Cl17": -0.82}, "work_function_eV": {"clean": 4.43, "with_it": 4.46}, "d_band_centre_of_the_bonded_atoms_when_clean_eV": 1.96, "largest_move_of_a_slab_atom_Å": 0.24, "wavenumbers_cm-1": "44 59 67 81 85 117 138 156 179 193 197 208 211 241 264 313 325 364 386 408 428 473 476 523 572 690 719 806 866 924 974 1009 1020 1063 1137 1158 1287 1352 1362 1411 1416 1423 1426 1641 2900 2906 2962 2966 3016 3038 3057", "poses_and_their_eV_above_it_on_the_structures_mesh": [["Al to 2 Al and 1 Sc; O to 2 Al and 1 Sc; O to 1 Al and 1 Sc; Cl to 1 Sc", 0.0], ["Al to 1 Al and 1 Sc; O to 2 Al and 1 Sc; O to 1 Al and 1 Sc; Cl to 1 Sc", 0.1], ["Al to 2 Al and 1 Sc; O to 2 Al and 1 Sc (×2); Cl to 1 Sc", 0.12]], "structure_Å": "Al1 0.00 0.00 2.28; C2 2.44 1.49 3.15; H3 3.53 1.67 3.11; H4 2.14 1.42 4.21; H5 1.92 2.37 2.73; C6 2.07 0.20 2.43; O7 2.51 0.33 0.99; C8 2.73 -0.96 3.06; H9 2.41 -1.13 4.10; C10 3.66 -1.82 2.60; C11 4.22 -2.96 3.40; H12 3.79 -2.99 4.41; H13 4.01 -3.92 2.90; H14 5.32 -2.87 3.47; O15 4.21 -1.73 1.33; Cl16 -1.01 1.22 3.74; Cl17 -0.78 -2.10 2.60; Sc(s) -1.06 -1.89 0.00; Al(s) -0.57 0.99 -0.13; Al(s) 1.57 -0.92 -0.21; Sc(s) 4.43 -0.05 0.00; Al(s) 2.19 1.96 -0.09; Al(s) 3.88 -2.97 -0.04"}, "run_times": ["a search for a fragment's poses with the learned potential PET-MAD (129 atoms): 1,414 s on 16 vCPUs (AMD EPYC).", "relaxations with a learned potential, and not DFT (129 atoms): 23 s on one shared H100.", "rev-vdW-DF2 relaxation of a slab, 5 runs (112 to 129 atoms): 53 to 764 s each on 16 vCPUs (AMD EPYC, Intel Xeon).", "rev-vdW-DF2 single point on a slab, with a search for lower electronic states, 4 runs (112 to 129 atoms): 30 to 324 s each on 16 vCPUs (AMD EPYC).", "r²SCAN+rVV10 single point on a slab, with a search for lower electronic states, 2 runs (112 to 129 atoms): 126 to 143 s each on 16 vCPUs (AMD EPYC).", "optB88-vdW single point on a slab, with a search for lower electronic states, 2 runs (112 to 129 atoms): 43 s each on 16 vCPUs (AMD EPYC).", "RPBE single point on a slab, with a search for lower electronic states, 2 runs (112 to 129 atoms): 31 to 39 s each on 16 vCPUs (AMD EPYC, Intel Xeon).", "rev-vdW-DF2 force constants of an adsorbate by finite differences in the DFT code, 3 runs (129 atoms): 624 to 856 s each on 16 vCPUs (AMD EPYC)."]}